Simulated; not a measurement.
{"formula": "Sr2Pt4ZnGa3", "space_group": "P-4m2", "property": "relaxed structure and formation energy", "method": {"name": "r²SCAN", "program": "our DFT code", "known_error": "On alloys and other crystals with few anions or none in our tests, it missed measured formation enthalpies by 0.05 eV per atom and volumes by 1.5% on average. Its competing phases and elements may have used any of our builds. Put on one zero, their energies agreed within 0.13 meV per atom in nine of ten, but about one magnetic run in fifty ended in another state."}, "notes": ["A learned potential took the relaxation's first steps, and DFT finished it. No distortion of lower symmetry was looked for, except any that an order of spins or orbitals brings, so the crystal may be unstable against one.", "The values with spin–orbit coupling rest on a further run, with no atom moved. All the others leave it out. In our tests on six compounds, our DFT code and VASP differed by 0.01 eV per atom on average in the coupling's effect on the formation energy.", "The hull is built from a list of measured and predicted phases of these elements, in the same method. Most of those were relaxed by a learned potential and then loosely by DFT, which in a few left the potential's cell as it was.", "In our tests the cohesive energies of 22 transition metals missed by 0.4 eV per atom on average, and a compound carries its elements' errors in proportion.", "The states at the Fermi level are averaged over about 0.1 eV.", "A label such as Pt1 counts that element's sites, in the structure's order.", "The formation energy is relative to fcc Sr (ferromagnetic in r²SCAN, unlike the real metal; the moments lower that metal by about 8 meV per Sr atom), fcc Pt, hcp Zn and α-Ga.", "Our list of phases has no other structure of this formula, so none was compared."], "caution": "Some of these results are doubtful; see the notes after them.", "values": {"formation_energy_eV_per_atom": -0.904, "energy_above_hull_meV_per_atom": 0, "cohesive_energy_eV_per_atom": 4.53, "band_gap_eV": 0.0, "states_at_fermi_level_per_eV_per_atom": 0.48, "unenhanced_sommerfeld_coefficient_mJ_per_K2_per_mol_of_atoms": 1.12, "density_g_per_cm3": 10.38, "volume_Å3_per_atom": 19.67, "magnetic_order": "none", "formation_energy_with_spin_orbit_eV_per_atom": -0.874, "band_gap_with_spin_orbit_eV": 0.0, "states_at_fermi_level_with_spin_orbit_per_eV_per_atom": 0.49, "dimensions_of_bonding": 3, "is_polar": false, "nearest_neighbours_Å": {"Pt–Ga": 2.52, "Pt–Zn": 2.57, "Sr–Pt": 3.33}, "neighbours": {"Sr": "8 Pt (4 at 3.33 and 4 at 3.36 Å), 6 Ga (4 at 3.35 and 2 at 3.38 Å) and 2 Zn at 3.38 Å", "Pt1 and Pt2": "4 Ga at 2.53 Å, 4 Pt at 3.10 Å and 4 Sr at 3.36 Å [distorted cuboctahedron]", "Pt3": "3 Ga (1 at 2.52 and 2 at 2.57 Å), 2 Zn at 2.57 Å and 4 Sr at 3.33 Å", "Zn": "4 Pt at 2.57 Å, 4 Ga at 3.10 Å and 4 Sr at 3.38 Å [distorted cuboctahedron]", "Ga1": "4 Pt at 2.57 Å, 4 Zn at 3.10 Å and 4 Sr at 3.38 Å [distorted cuboctahedron]", "Ga2": "5 Pt (1 at 2.52 and 4 at 2.53 Å) and 4 Sr at 3.35 Å"}, "lowest_mixture_of_other_formulas": [{"formula": "SrPt2Ga2", "space_group": "P4/nmm", "share_of_atoms": 0.75, "formation_energy_eV_per_atom": -0.935, "structure_is_from": "Alexandria"}, {"formula": "SrPt3Zn2", "space_group": "P6/mmm", "share_of_atoms": 0.1, "formation_energy_eV_per_atom": -0.828, "structure_is_from": "Alexandria"}, {"formula": "SrPt2Zn3", "space_group": "P6/mmm", "share_of_atoms": 0.1, "formation_energy_eV_per_atom": -0.689, "structure_is_by_analogy": true}, {"formula": "SrPtZn", "space_group": "P6_3/mmc", "share_of_atoms": 0.05, "formation_energy_eV_per_atom": -0.778, "structure_is_from": "Alexandria"}], "energy_above_that_mixture_meV_per_atom": -12}, "structure": {"cell": {"a": 4.378, "c": 10.264}, "sites": [["Sr", "2g", 0, 0.5, 0.2488], ["Pt", "1a", 0, 0, 0], ["Pt", "1b", 0.5, 0.5, 0], ["Pt", "2g", 0, 0.5, 0.6304], ["Zn", "1c", 0.5, 0.5, 0.5], ["Ga", "1d", 0, 0, 0.5], ["Ga", "2g", 0, 0.5, 0.8758]], "relaxed_in": "r²SCAN", "before_relaxation": {"source": "a calculated one from the Alexandria database", "space_group": "P-4m2", "cell": {"a": 4.433, "c": 10.299}, "sites": [["Sr", "2g", 0, 0.5, 0.2471], ["Pt", "1a", 0, 0, 0], ["Pt", "1b", 0.5, 0.5, 0], ["Pt", "2g", 0, 0.5, 0.6307], ["Zn", "1c", 0.5, 0.5, 0.5], ["Ga", "1d", 0, 0, 0.5], ["Ga", "2g", 0, 0.5, 0.8759]]}}, "notes_on_the_results": {"notes": ["In a separate calculation of its elastic constants at 0 K, a strain lowered the structure's energy, so it came out mechanically unstable. These values are for it undistorted.", "The relaxed crystal is itself among the listed phases, one from Alexandria.", "No lower state came from starting with parallel or opposed spins."]}, "run_times": {"relaxation_and_ground_state": ["The learned potential PET-MAD, first guess at the structure, which DFT may not use (10 atoms): 17 s on 4 vCPUs (AMD EPYC).", "Our DFT code, r²SCAN single point, 9 runs (10 atoms): from 12 s (192 k-points, light settings) to 24 s (192 k-points, spin-polarised, light settings) on 4 vCPUs (AMD EPYC), summing to 2.6 min.", "Our DFT code, r²SCAN single point, 3 runs (20 atoms, spin-polarised, light settings): from 19 s (98 k-points) to 37 s (128 k-points) on 16 vCPUs (AMD EPYC), summing to 78 s.", "Our DFT code, r²SCAN relaxation (10 atoms, 196 k-points, 4 steps): 10 s on 16 vCPUs (AMD EPYC).", "Our DFT code, r²SCAN single point with band energies (10 atoms, 256 k-points, bands at 115 k-points): 16 s on 16 vCPUs (AMD EPYC).", "Our DFT code, r²SCAN single point with density of states (10 atoms, 147 k-points, 1,176-point k-mesh for the density of states): 13 s on 16 vCPUs (AMD EPYC).", "Our DFT code, r²SCAN+SOC single point with density of states (10 atoms, 147 k-points, 1,176-point k-mesh for the density of states): 40 s on 16 vCPUs (AMD EPYC).", "Together these used 54 vCPU-minutes."]}}